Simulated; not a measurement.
{"formula": "CsNaZn2P2", "space_group": "P-3m1", "property": "refractive index and optical absorption", "method": {"name": "r²SCAN by independent particles, moved to HSE06's gap, without excitons, local fields, phonons or spin–orbit coupling", "program": "dft", "known_error": "In our tests on 54 crystals with direct gaps over 1.2 eV, it missed the refractive index measured below the gap by 3% on average, while Abbe numbers were about a quarter too high, and absorption near the edge was often only half the measured."}, "notes": ["The onsets share the error of HSE06's gap. In our tests on 150 semiconductors to which it gave 1 to 4 eV, HSE06 missed the measured gap by 0.3 eV on average, and was up to about 1 eV too narrow in ionic ones."], "caution": "Some of these results are doubtful; see the notes after them.", "structure": {"cell": {"a": 4.053, "c": 10.091}, "sites": [["Cs", "1a", 0, 0, 0], ["Na", "1b", 0, 0, 0.5], ["Zn", "2d", "1/3", "2/3", 0.2945], ["P", "2d", "1/3", "2/3", 0.7117]], "relaxed_in": "r²SCAN", "starting_structure": "a calculated one from the Open Quantum Materials Database"}, "values": {"refractive_index_at_long_wavelengths": 2.72, "electronic_permittivity": 7.4, "refractive_index_at_589_nm": 3.22, "refractive_index_at_589_nm_by_polarisation": {"across c": 3.46, "along c": 2.7}, "birefringence_at_long_wavelengths": 0.465, "birefringence_at_589_nm": 0.755, "abbe_number": null, "onset_of_direct_absorption_at_1_per_μm_eV": 1.72, "onset_above_band_gap_eV": 0.39, "onset_of_direct_absorption_at_10_per_μm_eV": 2.55, "direct_absorption_at_589_nm_per_μm": 5.9, "efficiency_of_an_ideal_solar_cell_0.5_μm_thick_by_direct_absorption_percent": 20.7}, "ground_state": {"method": "r²SCAN", "program": "dft", "energy_above_hull_meV_per_atom": 0, "magnetic_order": "none"}, "notes_on_the_results": {"notes": ["Every transition is moved up by 0.29 eV, which makes the least direct gap 1.57 eV, as in HSE06. The band gap in HSE06 is 1.33 eV, and without phonons nothing is absorbed between the two.", "The transition across r²SCAN's least direct gap, at Γ, is allowed: its Kane energy 2|p|²/m is 2.58 eV, as a mean over polarisations (3.9 across c and 0.00 along c). That is summed over the 2 transitions within about 0.03 eV of the lowest.", "Some polarisation reaches 1 per μm at 1.63 eV, and at 1.97 eV all of them do, a spread of 0.34 eV. By axis, it is first reached at 1.63 eV across c and 1.97 eV along c.", "Up to 9 eV, the mean ε₂, smoothed by 0.1 eV, has peaks of 8.6 at 3.2 eV and 13 at 4.6 eV.", "Light of 589 nm lies above the direct gap, so the index there is the real part of a complex one, which we haven't tested and which can change fast with the wavelength. The mean index rises by 0.4418 from 656 to 486 nm, for an Abbe number of 5.0, which doesn't count, since the crystal absorbs at or near those wavelengths.", "Sunlight (AM1.5G) offers 35.3 mA/cm² above the band gap of 1.33 eV, of which a film 500 nm thick on a mirror, with no reflection at its front, absorbs 22.0 by direct transitions. With only the radiative loss of a perfect absorber with that gap, a film's efficiency would be 20.7%.", "The remaining notes are on the crystal's structure and ground state.", "At its size, the gap in r²SCAN is typically 20 to 40% too narrow, by our tests, and can be under half the real one."]}, "run_times": {"this_property": ["HSE06 single point with band energies (6 atoms, 144 k-points, bands at 2 k-points): 15 s on 16 vCPUs (Intel Xeon).", "r²SCAN single point with independent-particle optics (6 atoms, 243 k-points, 54 bands, k·p interpolation between the k-points): 52 s on 4 vCPUs (Intel Xeon).", "r²SCAN single point with independent-particle optics (6 atoms, 243 k-points, 1 k-point for the optics, 10 empty bands): 7 s on 4 vCPUs (Intel Xeon).", "Together these used 7.9 vCPU-minutes."]}}